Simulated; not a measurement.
{"formula": "YIrSi3", "space_group": "I4mm", "property": "surface energy and work function", "of": {"face": "(0 0 1)", "terminations": ["half a plane of Y, with Si at 0.81 Å beneath it as cut", "half a plane of Y, with Ir at 1.52 Å beneath it as cut"]}, "method": {"name": "r²SCAN on a slab", "program": "dft", "known_error": "In our r²SCAN tests, work functions were 0.2 eV too low on average and up to 0.7 (37 faces of 16 crystals), and five elements' mean surface energies within 21% of measurement; compounds' are untested."}, "notes": ["The surface stress is rough: in our test on one face of a metal, it went from 0.8 to 1.9 N/m with the mesh and the thickness.", "The cut leaves half of one plane on each side, and a face that ends in a whole plane can have very different values.", "The cut breaks 34.5 Y–Si (3.06 to 3.34 Å), 14.4 Y–Ir (3.32 to 3.38 Å) and 5.7 Ir–Si (2.32 Å) bonds per nm², for the two new faces together.", "The slab's two sides differ, so its energy and stress are their means, and any pair of numbers is in the order of the terminations.", "The slab is bare and stoichiometric. A learned potential (PET-OMat) chose its cut and starting positions, from which r²SCAN relaxed it, with its middle held. A reconstruction may have been missed, and no other thickness was tried.", "The values leave out spin–orbit coupling."], "structure": {"cell": {"a": 4.173, "c": 9.785}, "sites": [["Y", "2a", 0, 0, 0], ["Ir", "2a", 0, 0, 0.3452], ["Si", "2a", 0, 0, 0.5826], ["Si", "4b", 0, 0.5, 0.2329]], "relaxed_in": "r²SCAN", "starting_structure": "a calculated one from the Materials Project", "slab": {"atoms": 30, "thickness_A": 14.7, "surface_cell": {"a": 4.17, "b": 8.35, "gamma": 90.0}}}, "values": {"mean_surface_energy_J_per_m2": 1.93, "work_function_eV": [3.66, 3.0], "mean_tensile_surface_stress_averaged_over_directions_N_per_m": 1.0, "outer_atoms_move_out_from_slab_middle_A": [{"Y": -0.26}, {"Y": -0.56}]}, "ground_state": {"method": "r²SCAN", "program": "dft", "energy_above_hull_meV_per_atom": 5, "magnetic_order": "none"}, "notes_on_the_results": {"notes": ["Another cut of this face gives 2.0 J/m², as the mean of its two sides."]}, "run_times": {"this_property": ["The learned potential PET-OMat, first guess at the structure, which DFT may not use (5 atoms): 8 s on 4 vCPUs (Intel Xeon).", "The learned potential PET-OMat, screening and relaxations of candidate slabs, 3 runs (at most 112 atoms): from 30 s (1 face) to 4.1 min (12 faces) on 16 vCPUs (AMD EPYC), summing to 5.3 min.", "r²SCAN relaxation in a fixed cell, 5 runs (cell with vacuum): from 9 s (15 atoms, 81 k-points, 4 steps) to 93 s (40 atoms, 35 k-points, 5 steps) on 16 vCPUs (AMD EPYC), summing to 4.4 min.", "r²SCAN single point, 7 runs: from 21 s (5 atoms, 2,496 k-points) to 1.8 min (40 atoms, 70 k-points, cell with vacuum) on 16 vCPUs (AMD EPYC), summing to 6.5 min.", "r²SCAN single point, 3 runs: from 21 s (15 atoms, 169 k-points, cell with vacuum) to 39 s (5 atoms, 2,873 k-points) on 4 vCPUs (AMD EPYC), summing to 94 s.", "Together these used 4.4 vCPU-hours.", "These runs were for 5 cuts of its faces together."]}}